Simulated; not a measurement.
{"formula": "CrSiTe3", "space_group": "R-3", "property": "Bader charges", "method": {"name": "r²SCAN+rVV10, with Bader's analysis of the density", "program": "our DFT code", "known_error": "In our tests on over 100 crystals, our DFT code's and VASP's mean charges of an element differed by 0.01 e in the median, and by about 0.3 e at most, in perchlorates, where our DFT code's match a calculation with all the electrons."}, "notes": ["A Bader charge is not an oxidation state: in a salt it's usually smaller, and in an alloy it also counts how the atoms share the space.", "Our own script averages the atoms' charges, and gives any maximum of the density on a bond between two like atoms of a non-metal or metalloid to those atoms.", "The values leave out spin–orbit coupling.", "The remaining notes are on the crystal's structure and ground state.", "Without a U, the gap in r²SCAN+rVV10 of a compound with moments on an open d shell can be several times too narrow.", "With spin–orbit coupling a gap in r²SCAN+rVV10 is usually too narrow, so it needn't be nearer the real one than the gap without.", "r²SCAN+rVV10 can choose the wrong magnetic order, or give one to a crystal that really has none."], "structure": {"cell": {"a": 6.81, "c": 20.848}, "sites": [["Cr", "6c", 0, 0, 0.166], ["Si", "6c", 0, 0, 0.4455], ["Te", "18f", 0.0023, 0.3612, 0.4174]], "relaxed_in": "r²SCAN+rVV10", "starting_structure": "a calculated one from the Materials Project"}, "values": {"mean_charges_e": {"Cr": 1.02, "Si": 0.64, "Te": -0.55}, "mean_basin_volumes_Å3": {"Cr": 12.7, "Si": 16.3, "Te": 36.8}}, "ground_state": {"method": "r²SCAN+rVV10", "program": "our DFT code", "energy_above_hull_meV_per_atom": 0, "magnetic_order": "ferromagnetic"}, "run_times": {"this_property": ["Our DFT code, r²SCAN+rVV10 single point with Bader charges (10 atoms, 196 k-points, spin-polarised): 13 s on 16 vCPUs (AMD EPYC)."]}}